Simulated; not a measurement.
{"formula": "LaIrCuZn", "space_group": "R3m", "property": "optical response and colour of a metal", "method": {"name": "r²SCAN", "program": "dft", "known_error": "In our tests on 21 metals, its reflectance near 633 nm missed the measured one by 4 percentage points in the median, but by 19 to 28 in copper, TiN and AuAl₂, and in an earlier test by 38 in VN."}, "notes": ["The spectrum is that of independent particles, without local fields or spin–orbit coupling. The free electrons' damping isn't calculated, but taken as 0.1 eV. The transitions between bands are smeared by 0.1 eV, and their lifetimes, which would smooth peaks and dips, are left out.", "A reflectance is a flat surface's at normal incidence, and the colour is that of its mirror reflection in daylight. They and ε are means over polarisations. The film is free-standing and has that mean ε, and the sunlight is AM1.5G. The sphere is far smaller than the wavelength, and a value for a range is a mean over photon energy.", "r²SCAN puts the filled d bands of Cu too high, so any transitions from them begin too low, in a true metal by some tenths of an eV. r²SCAN misplaces the f levels of La, so the transitions from or to them are unreliable.", "The lowest plasmon is taken as the first energy at which ε₁ rises through zero with an ε₂ under 2, or under 5 if that zero is sharp. The strongest peak of energy loss can lie far higher. Over 8 eV ε₁ often grazes zero, so the plasmon can be many eV wide, and another zero could have counted. Its energy hasn't been tested against measurement."], "values": {"unscreened_plasma_energy_of_free_electrons_eV": 4.22, "least_unscreened_plasma_energy_over_polarisations_eV": 3.3, "polarisation_of_plasmon_and_onset": "across c", "lowest_plasmon_eV": 12.41, "interband_onset_eV": null, "reflectance_percent": {"450 nm": 55, "550 nm": 56, "633 nm": 60, "650 nm": 59}, "permittivity_at_633_nm": {"ε1": -6.0, "ε2": 23}, "interband_ε2": {"0.5 eV": 66, "0.75 eV": 47, "1 eV": 27, "1.25 eV": 23, "1.5 eV": 25, "2 eV": 21, "3 eV": 12, "5 eV": 5.5}, "plasmonic_quality_−ε1/ε2_at_633_nm": 0.26, "colour_CIELAB": {"L*": 80, "a*": 3, "b*": 2, "C*": 4}, "sunlight_absorbed_by_an_opaque_piece_percent": 41, "daylight_through_a_10_nm_film_percent": 26, "width_of_hyperbolic_range_eV": 0.0, "absorption_of_a_small_sphere_in_water_um2_per_um3": {"400 to 700 nm": 15, "700 to 1350 nm": 5.6}, "mean_interband_ε2_from_800_to_2500_nm": 36}, "structure": {"cell": {"a": 4.32, "c": 14.748}, "sites": [["La", "3a", 0, 0, 0], ["Ir", "3a", 0, 0, 0.2044], ["Cu", "3a", 0, 0, 0.8057], ["Zn", "3a", 0, 0, 0.5116]], "relaxed_in": "r²SCAN", "starting_structure": "a calculated one from the Alexandria database"}, "ground_state": {"method": "r²SCAN", "program": "dft", "energy_above_hull_meV_per_atom": 73, "magnetic_order": "none"}, "notes_on_the_results": {"notes": ["The free electrons' plasma energy is 4.22 eV (4.6 across c and 3.3 along c). The plasmon is given for light polarised across c, where the crystal conducts best. That polarisation's ε₁ first rises through zero at 1.39 eV, but with an ε₂ of 29 that is too damped to count as a plasmon. The lowest zero that is sharp, or has little loss, is the plasmon at 12.41 eV.", "Up to 8 eV, the mean ε₂ of the transitions between bands has local peaks of 67 at 0.5 eV and 4.6 at 7.1 eV. For light polarised across c, the ε₂ of the transitions between bands is already over 1 at 0.3 eV, the lowest energy that is looked at, so no onset is given. A clear window, in which it stays under 1 just above the plasmon, is looked for only where the plasmon lies under 5 eV.", "At 633 nm, by axis, ε is −12 + 27i across c and 6.3 + 16i along c. Depending on the polarisation, it reflects 68% across c and 45% along c, a contrast of 22 points by the unrounded values.", "The absorption of a small sphere of it in water has no strong, clear peak between 0.5 and 5 eV, but rises to 97 μm² per μm³ by 5 eV. The sphere's plasmon needs ε₁ near −3.5 and a small ε₂.", "From 1.49 eV to 3.51 eV, ε₁ is negative for one polarisation and positive for another, and that is the widest of several such stretches. But to count as hyperbolic it has to be larger in size than ε₂ in both, and no such range is 0.05 eV wide. Within that stretch it comes nearest at 2.24 eV, where ε is −8.6 + 16i across c and 6.7 + 14i along c."]}, "run_times": {"this_property": ["r²SCAN single point with independent-particle optics (4 atoms, 700 k-points, 175-point k-mesh for the optics, 71 bands, k·p interpolation between the k-points): 36 s on 4 vCPUs (AMD EPYC)."]}}